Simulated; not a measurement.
{"formula": "Rb2PuF7", "space_group": "C2/c", "property": "Bader charges", "method": {"name": "r²SCAN+U (U = 1 eV on Pu), with Bader's analysis of the density", "program": "our DFT code", "known_error": "In our tests on over 100 crystals, our DFT code's and VASP's mean charges of an element differed by 0.01 e in the median, and by about 0.3 e at most, in perchlorates, where our DFT code's match a calculation with all the electrons."}, "notes": ["A Bader charge is not an oxidation state: in a salt it's usually smaller, and in an alloy it also counts how the atoms share the space.", "Our own script averages the atoms' charges, and gives any maximum of the density on a bond between two like atoms of a non-metal or metalloid to those atoms.", "The values leave out spin–orbit coupling.", "The remaining notes are on the crystal's structure and ground state.", "With spin–orbit coupling a gap in r²SCAN+U is usually too narrow, so it needn't be nearer the real one than the gap without.", "r²SCAN+U can choose the wrong magnetic order, or give one to a crystal that really has none."], "caution": "The crystal's structure or ground state is in some doubt; see the notes after the results.", "structure": {"cell": {"a": 14.281, "b": 6.909, "c": 8.119, "beta": 125.98}, "sites": [["Rb", "8f", 0.1733, 0.0137, 0.2306], ["Pu", "4e", 0, 0.5354, 0.25], ["F", "4e", 0, 0.8478, 0.25], ["F", "8f", 0.0745, 0.3751, 0.067], ["F", "8f", 0.1092, 0.292, 0.4283], ["F", "8f", 0.1707, 0.3813, 0.8596]], "relaxed_in": "r²SCAN+U (U = 1 eV on Pu)", "starting_structure": "a calculated one from the Alexandria database"}, "values": {"mean_charges_e": {"Rb": 0.93, "Pu": 3.02, "F": -0.7}, "mean_basin_volumes_Å3": {"Rb": 25.0, "Pu": 13.1, "F": 14.1}}, "ground_state": {"method": "r²SCAN+U", "program": "our DFT code", "energy_above_hull_meV_per_atom": 5, "magnetic_order": "ferromagnetic", "kind_of_order_is_decided_in_this_method": false}, "notes_on_the_results": {"notes": ["The remaining notes are on the crystal's structure and ground state.", "The crystal's relaxation moved far from the starting structure.", "The ground state's moments on plutonium are the spins alone, without the orbital moments that spin–orbit coupling brings. The real moments on plutonium, and their order, may be quite different, or they may vanish.", "The magnetic order is undecided, since the lowest states are too close to rank with confidence.", "The gap depends on the order: in r²SCAN+U and on the same k-points, another state, with opposed spins and no net moment, has a gap that is 0.05 eV wider."]}, "run_times": {"this_property": ["Our DFT code, r²SCAN+U single point with Bader charges (20 atoms, 128 k-points, spin-polarised): 54 s on 16 vCPUs (Intel Xeon)."]}}